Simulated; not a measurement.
{"formula": "HfTi3Zn8", "space_group": "P3m1", "property": "a calculation that gave no result", "of": {"calculation": "magnetocrystalline anisotropy", "settings": {"functional": "r2SCAN", "self-consistent": false}}, "method": {"name": "magnetocrystalline anisotropy, for the crystal as relaxed in r²SCAN", "program": "dft"}, "notes": ["The remaining notes are on the crystal's structure and ground state.", "r²SCAN can give a metal moments that are too large, or that the real one lacks, and can choose the wrong order."], "structure": {"cell": {"a": 5.062, "c": 8.173}, "sites": [["Hf", "1a", 0, 0, 0], ["Ti", "1a", 0, 0, 0.3721], ["Ti", "1b", "1/3", "2/3", 0.5003], ["Ti", "1b", "1/3", "2/3", 0.8652], ["Zn", "1c", "2/3", "1/3", 0.436], ["Zn", "1c", "2/3", "1/3", 0.9348], ["Zn", "3d", 0.4953, 0.5047, 0.1874], ["Zn", "3d", 0.8378, 0.1622, 0.6829]], "relaxed_in": "r²SCAN", "starting_structure": "a calculated one from the Alexandria database"}, "ground_state": {"method": "r²SCAN", "program": "dft", "energy_above_hull_meV_per_atom": 0, "magnetic_order": "ferromagnetic"}, "notes_on_the_results": {"notes": ["The anisotropy is not settled, since the spins' response to spin–orbit coupling could not be solved."]}, "run_times": {"this_calculation": ["r²SCAN single point with force-theorem magnetic anisotropy, stopped by an error (12 atoms, 288 k-points, spin-polarised): 72 s on 16 vCPUs (AMD EPYC)."]}}